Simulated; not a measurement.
{"formula": "CsCdAuS2", "space_group": "Cmme", "property": "formation and cohesive energy", "units": {"formation energy": "eV per atom", "cohesive energy": "eV per atom"}, "notes": ["The measured volume is a single paper's, mostly at room temperature, and other papers' can differ from it by 1 or 2%.", "These energies are for 0 K, without zero-point motion, and without spin–orbit coupling unless their method names it.", "The starting structure is a measured one from the Crystallography Open Database, with 10 atoms in the primitive cell.", "A method without structure_from relaxed the crystal itself. Its time sums all of its runs on this crystal, with any search of magnetic orders. A method with structure_from starts from that ground state, whose runs its time leaves out, and so does one with relaxed_again_from, which then relaxes the crystal by its own method. Runs on elements and free atoms, which many crystals share, are mostly left out too. Machines differ, so like runs' times can differ severalfold. K-points are counted before symmetry."], "calculated": {"the local density approximation": [{"method": "LDA", "program": "our DFT code", "notes": ["Its PAW files were made for PBE, and in tests two programs' LDA formation energies typically differed by 0.01 eV per atom, and by 0.02 in oxides."], "values": {"formation energy": -0.744}, "volume_above_measured_percent": -7.4, "vCPU_hours": 0.12, "longest_run": "Our DFT code, LDA single point with band energies (10 atoms, 36 k-points, bands at 64 k-points): 45 s on 4 vCPUs (Intel Xeon)"}], "GGAs": [{"method": "BLYP", "program": "our DFT code", "values": {"formation energy": -0.815}, "volume_above_measured_percent": 19.4, "vCPU_hours": 0.17, "longest_run": "Our DFT code, BLYP single point with band energies (10 atoms, 36 k-points, bands at 52 k-points): 51 s on 4 vCPUs (Intel Xeon)"}, {"method": "PBE", "program": "VASP 6.6.1", "values": {"formation energy": -0.745}, "volume_above_measured_percent": 8.2}, {"method": "PBE", "program": "our DFT code", "values": {"formation energy": -0.746}, "volume_above_measured_percent": 8.1, "vCPU_hours": 0.11, "longest_run": "Our DFT code, PBE single point (10 atoms, 36 k-points, spin-polarised): 30 s on 4 vCPUs (Intel Xeon)"}, {"method": "PBEsol", "program": "our DFT code", "values": {"formation energy": -0.729}, "volume_above_measured_percent": -1.7, "vCPU_hours": 0.09, "longest_run": "Our DFT code, PBEsol single point with band energies (10 atoms, 36 k-points, bands at 64 k-points): 23 s on 4 vCPUs (AMD EPYC)"}, {"method": "PBEsol", "program": "VASP 6.6.1", "values": {"formation energy": -0.728}, "volume_above_measured_percent": -1.6}, {"method": "revPBE", "program": "our DFT code", "values": {"formation energy": -0.728}, "volume_above_measured_percent": 16.0, "vCPU_hours": 0.098, "longest_run": "Our DFT code, revPBE single point with band energies (10 atoms, 36 k-points, bands at 51 k-points): 22 s on 4 vCPUs (Intel Xeon)"}, {"method": "RPBE", "program": "our DFT code", "values": {"formation energy": -0.734}, "volume_above_measured_percent": 18.4, "vCPU_hours": 0.17, "longest_run": "Our DFT code, RPBE relaxation (10 atoms, 36 k-points, 6 steps): 41 s on 4 vCPUs (Intel Xeon)"}], "GGAs with dispersion forces": [{"method": "BEEF-vdW", "program": "VASP 6.6.1", "values": {"formation energy": -0.783}, "volume_above_measured_percent": 10.5}, {"method": "optB86b-vdW", "program": "VASP 6.6.1", "values": {"formation energy": -0.782}, "volume_above_measured_percent": -0.6}, {"method": "optB88-vdW", "program": "VASP 6.6.1", "values": {"formation energy": -0.822}, "volume_above_measured_percent": 1.8}, {"method": "PBE+D3", "program": "our DFT code", "values": {"formation energy": -0.735}, "volume_above_measured_percent": -0.3, "vCPU_hours": 0.17, "longest_run": "Our DFT code, PBE+D3 single point with band energies (10 atoms, 36 k-points, bands at 64 k-points): 51 s on 4 vCPUs (Intel Xeon)"}, {"method": "rev-vdW-DF2", "program": "VASP 6.6.1", "values": {"formation energy": -0.775}, "volume_above_measured_percent": 0.1}, {"method": "revPBE+D3", "program": "our DFT code", "values": {"formation energy": -0.704}, "volume_above_measured_percent": -0.6, "vCPU_hours": 0.093, "longest_run": "Our DFT code, revPBE+D3 single point (10 atoms, 36 k-points, spin-polarised): 30 s on 4 vCPUs (Intel Xeon)"}, {"method": "rVV10", "program": "VASP 6.6.1", "values": {"formation energy": -0.781}, "volume_above_measured_percent": 2.8}, {"method": "vdW-DF-cx", "program": "VASP 6.6.1", "values": {"formation energy": -0.76}, "volume_above_measured_percent": -2.3}, {"method": "vdW-DF2", "program": "VASP 6.6.1", "values": {"formation energy": -0.857}, "volume_above_measured_percent": 13.8}, {"method": "vdW-DF3-opt2", "program": "VASP 6.6.1", "values": {"formation energy": -0.775}, "volume_above_measured_percent": -0.9}], "meta-GGAs": [{"method": "LAK", "program": "VASP 6.6.1", "values": {"formation energy": -0.974}, "volume_above_measured_percent": 7.8}, {"method": "MS2", "program": "VASP 6.6.1", "values": {"formation energy": -0.732}, "volume_above_measured_percent": 1.0}, {"method": "revTPSS", "program": "VASP 6.6.1", "notes": ["In our tests this functional took one or more elements, which it isn't run on, to energies that seem too low by over 0.1 eV per atom. A compound could do the same."], "values": {"formation energy": -0.691}, "volume_above_measured_percent": 0.4}, {"method": "r²SCAN", "program": "our DFT code", "values": {"formation energy": -0.888, "cohesive energy": 3.1}, "volume_above_measured_percent": 3.1, "vCPU_hours": 0.21, "longest_run": "Our DFT code, r²SCAN single point with band energies (10 atoms, 36 k-points, bands at 63 k-points): 62 s on 4 vCPUs (Intel Xeon)"}, {"method": "r²SCAN", "program": "VASP 6.6.1", "values": {"formation energy": -0.89, "cohesive energy": 3.09}, "volume_above_measured_percent": 3.1}, {"method": "r²SCAN", "program": "ABINIT 10.8.3", "values": {"formation energy": -0.883}, "volume_above_measured_percent": 3.5}, {"method": "r²SCAN+D3", "program": "our DFT code", "values": {"formation energy": -0.877}, "volume_above_measured_percent": -0.5, "vCPU_hours": 0.2, "longest_run": "Our DFT code, r²SCAN+D3 single point (10 atoms, 144 k-points): 43 s on 4 vCPUs (Intel Xeon)"}, {"method": "r²SCAN+D4", "program": "our DFT code", "values": {"formation energy": -0.872}, "volume_above_measured_percent": 0.7, "vCPU_hours": 0.14, "longest_run": "Our DFT code, r²SCAN+D4 single point with band energies (10 atoms, 36 k-points, bands at 34 k-points): 43 s on 4 vCPUs (Intel Xeon)"}, {"method": "r²SCAN+rVV10", "program": "our DFT code", "values": {"formation energy": -0.878, "cohesive energy": 3.29}, "volume_above_measured_percent": -1.2, "vCPU_hours": 0.12, "longest_run": "Our DFT code, r²SCAN+rVV10 single point with band energies (10 atoms, 36 k-points, bands at 30 k-points): 19 s on 4 vCPUs (Intel Xeon)"}, {"method": "r²SCAN-L", "program": "VASP 6.6.1", "notes": ["In our tests this functional took one or more elements, which it isn't run on, to energies that seem too low by over 0.1 eV per atom. A compound could do the same."], "values": {"formation energy": -0.867}, "volume_above_measured_percent": 3.2}, {"method": "SCAN", "program": "VASP 6.6.1", "values": {"formation energy": -0.89}, "volume_above_measured_percent": 2.0}, {"method": "r²SCAN+rVV10, corrected for spin–orbit coupling", "program": "our DFT code", "structure_from": "r²SCAN+rVV10", "spin_orbit_shift_from": {"formation energy": "r²SCAN+rVV10+SOC in our DFT code"}, "values": {"formation energy": -0.87}, "vCPU_hours": 0.08, "longest_run": "Our DFT code, r²SCAN+rVV10+SOC single point with band energies (10 atoms, 24 k-points, with a search for the band edges over many further k-points): 11 s on 16 vCPUs (AMD EPYC)"}, {"method": "r²SCAN, corrected for spin–orbit coupling", "program": "our DFT code", "structure_from": "r²SCAN", "spin_orbit_shift_from": {"formation energy": "r²SCAN+SOC in our DFT code"}, "values": {"formation energy": -0.881}, "vCPU_hours": 0.027, "longest_run": "Our DFT code, r²SCAN+SOC single point with band energies (10 atoms, 24 k-points, bands at 11 k-points): 6 s on 16 vCPUs (AMD EPYC)"}], "hybrid functionals": [{"method": "B3LYP", "program": "our DFT code", "values": {"formation energy": -0.899}, "volume_above_measured_percent": 14.7, "vCPU_hours": 0.43, "longest_run": "Our DFT code, B3LYP relaxation (10 atoms, 3×3×3 k-mesh, 5 steps): 38 s on 16 vCPUs (AMD EPYC)"}, {"method": "HSE06", "program": "our DFT code", "values": {"formation energy": -0.824}, "volume_above_measured_percent": 6.1, "vCPU_hours": 0.43, "longest_run": "Our DFT code, r²SCAN single point (10 atoms, 36 k-points, spin-polarised): 37 s on 4 vCPUs (Intel Xeon)"}, {"method": "HSE06", "program": "VASP 6.6.1", "values": {"formation energy": -0.82}, "volume_above_measured_percent": 6.5}, {"method": "HSE06+D3", "program": "our DFT code", "values": {"formation energy": -0.824}, "volume_above_measured_percent": -4.2, "vCPU_hours": 0.34, "longest_run": "Our DFT code, r²SCAN+rVV10 single point with band energies (10 atoms, 36 k-points, bands at 30 k-points): 36 s on 4 vCPUs (Intel Xeon)"}, {"method": "HSEsol", "program": "our DFT code", "values": {"formation energy": -0.816}, "volume_above_measured_percent": -0.6, "vCPU_hours": 1.2, "longest_run": "Our DFT code, HSEsol relaxation (10 atoms, 3×3×3 k-mesh, 6 steps): 3.2 min on 16 vCPUs (AMD EPYC)"}, {"method": "PBE0", "program": "our DFT code", "values": {"formation energy": -0.84}, "volume_above_measured_percent": 5.8, "vCPU_hours": 0.54, "longest_run": "Our DFT code, r²SCAN single point with band energies (10 atoms, 36 k-points, bands at 63 k-points): 54 s on 4 vCPUs (Intel Xeon)"}, {"method": "r²SCAN0", "program": "our DFT code", "values": {"formation energy": -0.943}, "volume_above_measured_percent": 2.8, "vCPU_hours": 0.47, "longest_run": "Our DFT code, r²SCAN single point with band energies (10 atoms, 36 k-points, bands at 63 k-points): 53 s on 4 vCPUs (Intel Xeon)"}, {"method": "r²SCANh", "program": "our DFT code", "values": {"formation energy": -0.911}, "volume_above_measured_percent": 3.0, "vCPU_hours": 0.36, "longest_run": "Our DFT code, r²SCAN single point (10 atoms, 36 k-points, spin-polarised): 37 s on 4 vCPUs (Intel Xeon)"}, {"method": "HSE06, corrected for spin–orbit coupling", "program": "our DFT code", "structure_from": "HSE06", "spin_orbit_shift_from": {"formation energy": "r²SCAN+SOC in our DFT code"}, "values": {"formation energy": -0.817}, "vCPU_hours": 0.54, "longest_run": "Our DFT code, HSE06+SOC single point with band energies (10 atoms, 3×3×3 k-mesh, bands at 2 k-points): 58 s on 32 vCPUs (AMD EPYC)"}]}, "without_a_value": [{"methods": ["AM05 in VASP"], "why": "It ran, and gave no value of this that we count. Its report says: Elemental S couldn't be calculated in AM05, so there is no formation energy."}, {"methods": ["OFR2 in VASP"], "why": "Our set-up doesn't run it."}]}